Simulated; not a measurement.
{"property": "formation energy and charge levels of a defect in a 2D semiconductor or insulator", "host": "monolayer WSe₂ (2H) under 2% biaxial tension", "formula": "WSe2", "defect": "an interstitial of C inside the layer", "symbol": "C_i", "series": ["Interstitials in monolayer WSe₂ under 2% biaxial tension, with what is put in changing", "C_i in monolayer WSe₂, with the biaxial strain changing"], "method": "Plane-wave PAW DFT in our DFT code, on a free-standing monolayer that repeats only in its plane, with no symmetry and no vibrations. r²SCAN+rVV10 made 82 rough relaxations in a cell of 48 sites at one k-point, from different sites, remade bonds, random moves and net spins, and from the lowest neutral shapes among 120 relaxations in a learned potential. The search had no starts from the learned potential PET-MAD. In 3,051 other cases its starts gave a neutral form over 0.1 eV (4% of a typical gap) below the other first starts' in 1.0%, and such a form of another defect in 2.4%. That test covered only neutral states. r²SCAN+rVV10 relaxed the lowest few at each charge in the main cell of 108 sites at Γ, and HSE06, which has no dispersion here, relaxed the lowest few of those, and each charge's shape at the next. r²SCAN+rVV10 also tried HSE06's lowest. rev-vdW-DF2 relaxed only r²SCAN+rVV10's lowest, or failing that HSE06's. Each of these three functionals has its own lattice, which is strained and held. Forces were brought under 0.025 eV/Å. The charges from −2 to +2 were tried. The screened hybrid is a single point on HSE06's structure. It is r²SCAN with a share of exact exchange that follows the sheet's calculated screening, from 6% at short range to 100% at long range. Spin–orbit coupling is only in the values that name it, which are single points with any moment along the normal. Each listed charge's lowest state in the main cell was tested by our DFT code's search for lower electronic states. A charged cell is corrected to a lone defect by our own form of the dielectric-slab correction (after Komsa and others, Phys. Rev. X 4, 031044), with r²SCAN+rVV10's static polarisabilities and the far atoms' potentials.", "lab_check_and_known_error": "This kind missed its lab check for levels, sites and ionisation energies, and passed it for the type of doping. The levels were measured by tunnelling in Mo and W dichalcogenides on substrates, while these sheets are free, and are themselves uncertain by 0.1 to 0.35 eV. With spin–orbit shifts added, HSE06's one-electron levels missed 21 measured depths by 0.30 eV on average (14% of the gap, against a mark of 10%), mostly by being shallower, and ordered 87% of clearly different pairs rightly. Its charge transition levels missed 12 by 0.29 eV (15%), the screened hybrid's by 0.27 (14%), and both ordered only 55% rightly. HSE06 had the measured type of doping in 24 of 26 cases, and the site, shape or spin in 10 of 14, some of them measured on thicker crystals, and two hosts' ionisation energies missed by 3% on average. Before doubtful measurements were set aside those were 25 of 29, 10 of 15 and, for three hosts, 6%. No formation energy was checked against a measurement. In r²SCAN+rVV10, and mostly in Mo and W dichalcogenides, a cell about twice as large moved formation energies and levels by 0.02 eV on average (under 1% of the mean energy or gap), though a shallow carrier's can move by 0.2. In that functional VASP repeated 49 formation energies to 0.02 eV on average (0.7% of their mean size), and 99 levels to under 0.01 eV (0.3% of the gap). In 59 cases from across this kind, a search with three times the starts found an HSE06 state that was over 0.1 eV lower (4% of a typical gap) at 10 of 195 charges, by up to 0.85 eV, though at none in a Mo or W dichalcogenide.", "definitions": "A defect counts as named while its guests stay near their sites and no other atom leaves its own by most of a bond. Other defects of the same atoms, such as swaps, weren't searched in full. Charge transition levels are thermodynamic, between the lowest shapes and spins found at each charge, and include the weakly screened energy of charging a sheet in vacuum. Of the band gaps, only the screened hybrid's and G₀W₀'s have that energy too, so a level just beyond another method's edge (a negative depth) can be inside a free sheet's gap. The screened hybrid's depths can be a few tenths of an eV too large, as its gap is mostly wider than G₀W₀'s and lacks spin–orbit coupling. A substrate or a dielectric would narrow the gap, and make donors and acceptors shallower. A carrier spreads over the cell if its mean weight on the outer half of the atoms is over 60% of that on all. A charge that is only such a carrier isn't counted, and a method that doesn't hold a charge has no value for its levels. A defect that is positive at mid-gap acts as a donor, and one that is negative as an acceptor, while a neutral one may still be a deep trap. There two charges are given where a level lies within 0.1 eV, and a neutral defect's spread carrier counts as given up. The screening length is 2π times the in-plane polarisability. One-electron levels are Kohn–Sham eigenvalues above that method's valence band, aligned by the far atoms with no charge correction. They're among the ten bands on either side of the last filled one, less those that spread over the cell. Without spin or spin–orbit coupling each holds two electrons. HSE06's solid reservoirs have r²SCAN+rVV10's cells, which are scaled to its own minimum unless they hold layers, chains or molecules. In a limit that is rich in one of the host's elements, the monolayer sets the other's, and no further compound is considered. A method in which the monolayer is unstable against its elements has no such limits. Heights count from the bent sheet, and nearest atoms are in Å from the defect's middle, with z along the normal. Moments are Hirshfeld's. A small v is a vacancy.", "notes": ["In HSE06 and r²SCAN+rVV10 neutral C_i is metastable, since the same atoms are lower as another defect, which is described at the end. No barrier between them was calculated, and no other neutral value is of that form.", "In r²SCAN+rVV10 the level to the charge -1 lies well inside the conduction band, and isn't listed.", "At the charge -2, r²SCAN+rVV10 didn't hold a further electron at the defect."], "host_values": {"lattice_constants_Å": {"HSE06": [3.353], "r²SCAN+rVV10": [3.365], "rev-vdW-DF2": [3.37]}, "bonds_in_HSE06_Å": {"W–Se": [2.54]}, "band_gap_eV": {"HSE06": 1.79, "screened hybrid": 2.29, "r²SCAN+rVV10": 1.46, "rev-vdW-DF2": 1.37, "r²SCAN+rVV10 with spin–orbit coupling": 1.17}, "valence_band_from_the_vacuum_eV": {"HSE06": -5.56, "screened hybrid": -5.84, "r²SCAN+rVV10": -5.44, "rev-vdW-DF2": -5.41, "r²SCAN+rVV10 with spin–orbit coupling": -5.17}, "static_screening_length_in_r²SCAN+rVV10_Å": 45.5, "formation_energy_eV_per_formula_unit": {"HSE06": -1.91, "r²SCAN+rVV10": -1.59, "rev-vdW-DF2": -1.45}}, "formation_energy_when_neutral_eV": {"caution": "Some of these results are doubtful; see the notes after them.", "from graphite": {"HSE06": 3.48, "r²SCAN+rVV10": 3.38, "rev-vdW-DF2": 3.15}, "notes_on_the_results": {"caution": ["At the charge 0 the same atoms were 0.2 eV lower as another defect, in HSE06, which isn't counted."]}}, "energy_released_as_the_free_neutral_atom_joins_the_sheet_eV": {"HSE06": 4.21, "r²SCAN+rVV10": 4.33, "rev-vdW-DF2": 4.66}, "charge_with_the_Fermi_level_at_mid_gap": {"HSE06": "0", "screened hybrid": "0", "r²SCAN+rVV10": "0", "rev-vdW-DF2": "0"}, "charges_stable_within_the_gap": {"HSE06": [0], "screened hybrid": [1, 0]}, "charge_transition_levels": [{"transition": "(+2/+1)", "from_the_vacuum_eV": {"HSE06": -6.03, "screened hybrid": -6.07, "r²SCAN+rVV10": -6.09, "rev-vdW-DF2": -6.15, "r²SCAN+rVV10 with spin–orbit coupling": -6.07}, "above_the_valence_band_eV": {"HSE06": -0.47, "screened hybrid": -0.23, "r²SCAN+rVV10": -0.65, "rev-vdW-DF2": -0.75, "r²SCAN+rVV10 with spin–orbit coupling": -0.91}, "below_the_conduction_band_eV": {"HSE06": 2.26, "screened hybrid": 2.51, "r²SCAN+rVV10": 2.11, "rev-vdW-DF2": 2.11, "r²SCAN+rVV10 with spin–orbit coupling": 2.07}}, {"transition": "(+1/0)", "caution": "Some of these results are doubtful; see the notes after them.", "from_the_vacuum_eV": {"HSE06": -5.67, "screened hybrid": -5.66, "r²SCAN+rVV10": -5.64, "rev-vdW-DF2": -5.64, "r²SCAN+rVV10 with spin–orbit coupling": -5.6}, "above_the_valence_band_eV": {"HSE06": -0.11, "screened hybrid": 0.19, "r²SCAN+rVV10": -0.2, "rev-vdW-DF2": -0.24, "r²SCAN+rVV10 with spin–orbit coupling": -0.43}, "below_the_conduction_band_eV": {"HSE06": 1.9, "screened hybrid": 2.1, "r²SCAN+rVV10": 1.66, "rev-vdW-DF2": 1.6, "r²SCAN+rVV10 with spin–orbit coupling": 1.6}, "notes_on_the_results": {"caution": ["At the charge 0 the same atoms were 0.2 eV lower as another defect, in HSE06, which isn't counted."]}}], "agreement_of_the_methods": "HSE06, r²SCAN+rVV10 and rev-vdW-DF2 agree on the sign of the formation energy from the elements, and span 0.33 eV, or 9% of the largest. HSE06, screened hybrid, r²SCAN+rVV10 and rev-vdW-DF2 agree on its charge at mid-gap. From the vacuum, the 4 functionals' (+2/+1) levels span 0.12 eV, or 7% of HSE06's gap. From the vacuum, the 4 functionals' (+1/0) levels span 0.03 eV, or 2% of HSE06's gap.", "states": [{"charge": 2, "method": "HSE06", "net_spin_μB": 0, "structure": "One C lies in the sheet's middle plane, in a hollow, with 3 W at 1.98 (×2) and 2.50 Å and 2 Se at 2.10 Å.", "Bader_charges_e": ["C -0.95"], "one_electron_levels_in_the_gap_eV": {"HSE06": ["1.06: empty, 58% on W, 31% on Se, 11% on C", "1.75: empty, 68% on W, 30% on Se"], "r²SCAN+rVV10 with spin–orbit coupling": ["0.43 (×2): empty", "1.08 (×2): empty"]}, "charge_correction_eV": 2.89, "nearest_atoms": ["C 0.00 0.00 0.00", "W 1.34 -1.45 0.00", "W -0.59 1.89 0.00", "Se 1.18 0.68 1.60", "Se 1.18 0.68 -1.60", "W -2.17 -1.25 0.00", "Se -0.48 -2.30 1.66", "Se -0.48 -2.30 -1.65", "Se -2.24 0.74 1.66", "Se -2.24 0.74 -1.65", "W 2.89 1.67 0.00"]}, {"charge": 1, "method": "HSE06", "net_spin_μB": 1, "structure": "One C lies in the sheet's middle plane, in a hollow, with 3 W at 2.04 (×2) and 2.24 Å and 2 Se at 2.31 Å.", "largest_moments_μB": ["W 0.20", "W 0.18", "W 0.15", "C 0.12"], "Bader_charges_e": ["C -0.86"], "one_electron_levels_in_the_gap_eV": {"HSE06": ["0.02: up, filled, 53% on W, 36% on Se, 11% on C", "0.75: down, empty, 51% on W, 35% on Se, 14% on C"], "r²SCAN+rVV10 with spin–orbit coupling": ["0.15: empty"]}, "charge_correction_eV": 0.73, "nearest_atoms": ["C 0.00 0.00 0.00", "W 1.87 -0.78 0.00", "W -1.90 -0.76 0.00", "W -0.03 2.24 0.00", "Se -0.02 -1.64 1.62", "Se -0.02 -1.64 -1.62", "Se 1.73 1.25 1.64", "Se 1.73 1.25 -1.64", "Se -1.79 1.27 1.65", "Se -1.79 1.27 -1.64", "W -0.02 -3.58 0.00"]}, {"charge": 0, "method": "HSE06", "net_spin_μB": 0, "structure": "One C lies in the sheet's middle plane, in a hollow, with 3 W at 2.09 Å.", "Bader_charges_e": ["C -0.84"], "one_electron_levels_in_the_gap_eV": {"HSE06": [], "r²SCAN+rVV10 with spin–orbit coupling": []}, "nearest_atoms": ["C 0.00 0.00 0.00", "W 0.00 2.09 0.00", "W 1.81 -1.04 0.00", "W -1.81 -1.04 0.00", "Se 1.73 1.00 1.63", "Se 1.73 1.00 -1.63", "Se 0.00 -1.99 1.63", "Se 0.00 -1.99 -1.63", "Se -1.73 1.00 1.63", "Se -1.73 1.00 -1.63", "W 0.00 -3.92 0.00", "W 3.39 1.96 0.00", "W -3.39 1.96 0.00"]}], "lowest_neutral_shapes_of_the_search": [{"method": "r²SCAN+rVV10, roughly, in the small cell", "above_the_lowest_eV": 0.0, "net_spin_μB": 0, "structure": "One C lies in the sheet's middle plane, in a hollow, with 3 W at 2.09 Å."}, {"method": "r²SCAN+rVV10, roughly, in the small cell", "above_the_lowest_eV": 1.49, "net_spin_μB": 0, "structure": "One C lies 0.46 Å from the sheet's middle plane, in a hollow, with 3 W at 1.98, 2.02 and 2.81 Å and 2 Se at 2.03 and 2.31 Å. Of the host's atoms, these have drawn apart: Se–W from 2.54 to 3.45 Å."}, {"method": "r²SCAN+rVV10, roughly, in the small cell", "above_the_lowest_eV": 1.76, "net_spin_μB": 0, "structure": "One W lies 1.33 Å sideways from a site of W, with 1 C at 2.25 Å, 6 Se at 2.54 (×2), 2.56 (×2) and 2.82 (×2) Å and 4 W at 2.58, 2.64, 3.62 and 3.85 Å. From it, that site's other neighbours are 2 Se at 3.58 Å. One C lies 1.04 Å sideways from a site of W, with 2 Se at 1.96 Å and 2 W at 2.25 and 2.31 Å."}], "the_same_neutral_atoms_as_another_defect": {"lower_by_eV": {"HSE06": 0.21, "r²SCAN+rVV10": 0.25}, "method": "HSE06", "net_spin_μB": 0, "structure": "One Se lies 1.00 Å outwards and 0.66 Å sideways from a site of Se, with 1 C at 1.84 Å and 1 W at 2.74 Å. From it, that site's other neighbours are 2 W at 3.55 Å. One C lies 0.61 Å inwards and 0.22 Å sideways from a site of Se, with 1 Se at 1.84 Å and 3 W at 2.09 (×2) and 2.21 Å."}, "run_times": ["r²SCAN+rVV10 single point in our DFT code (48 atoms): 22 s on 4 vCPUs (AMD EPYC).", "r²SCAN+rVV10 rough relaxations of the search, up to eight in turn, in our DFT code, 17 runs (49 atoms): 125 to 1,528 s each on 4 vCPUs (AMD EPYC 9755).", "relaxations with a learned potential, and not DFT (49 atoms): 10 s on one shared H100.", "r²SCAN+rVV10 single point in our DFT code, 5 runs (108 to 109 atoms): 34 to 177 s each on 16 vCPUs (AMD EPYC, AMD EPYC 9755).", "r²SCAN+rVV10 relaxation in our DFT code, 15 runs (109 atoms): 101 to 868 s each on 16 vCPUs (AMD EPYC 9755, Intel Xeon 6975P-C, Intel Xeon Platinum 8488C).", "HSE06 single point in our DFT code (108 atoms): 14 s on one H200.", "HSE06 relaxation in our DFT code, 10 runs (109 atoms): 14 to 32 s each on one H100.", "r²SCAN+rVV10 search for a lower electronic state in our DFT code, 4 runs (109 atoms): 603 to 973 s each on 16 vCPUs (AMD EPYC 9755, Intel Xeon 6975P-C, Intel Xeon Platinum 8488C).", "HSE06 search for a lower electronic state in our DFT code, 4 runs (109 atoms): 52 to 56 s each on one H100.", "screened hybrid single point in our DFT code (108 atoms): 32 s on one H200.", "screened hybrid single point with a search for a lower electronic state in our DFT code, 3 runs (109 atoms): 44 to 103 s each on one H100.", "rev-vdW-DF2 single point in our DFT code (108 atoms): 33 s on 16 vCPUs (AMD EPYC).", "rev-vdW-DF2 relaxation with a search for a lower electronic state in our DFT code, 3 runs (109 atoms): 95 to 386 s each on 16 vCPUs (AMD EPYC 9755, Intel Xeon 6975P-C).", "r²SCAN+rVV10 spin–orbit single point in our DFT code (108 atoms): 16 s on one H200.", "r²SCAN+rVV10 spin–orbit single point with a search for a lower electronic state in our DFT code, 3 runs (109 atoms): 23 to 47 s each on one H100."]}